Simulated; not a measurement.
{"formula": "TbMnInBr6", "space_group": "P-31c", "property": "relaxed structure and formation energy", "method": {"name": "r²SCAN+U+rVV10 (U = 1.7 eV on Mn)", "program": "our DFT code", "known_error": "On oxides and halides with a U in our tests, it missed measured formation enthalpies by 0.03 eV per atom and volumes by 2% on average. Its competing phases and elements may have used any of our builds. Put on one zero, their energies agreed within 0.13 meV per atom in nine of ten, but about one magnetic run in fifty ended in another state."}, "notes": ["A learned potential took the relaxation's first steps, and DFT finished it. No distortion of lower symmetry was looked for, except any that an order of spins or orbitals brings, so the crystal may be unstable against one.", "The hull is built from a list of measured and predicted phases of these elements, in the same method. Most of those were relaxed by a learned potential and then loosely by DFT, which in a few left the potential's cell as it was.", "The energies of the metals with a U, and of O₂, F₂ and Cl₂, each have a shift that is fitted to measured formation enthalpies.", "Through its 6 Br, Tb shares edges with 3 Mn, and corners with 6 In. Through its 6 Br, Mn shares edges with 3 Tb, and corners with 6 In. Through its 6 Br, In shares corners with 6 Tb and 6 Mn.", "Our list of phases has no other structure of this formula, so none was compared.", "Tb is calculated as trivalent, with its 4f electrons held in the core, so their moment and levels are left out. Its PAW file is pslibrary's, regenerated with an added f projector that was set by agreement with VASP.", "Holding 4f in the core leaves false steps in formation energy from one lanthanide to the next. The energy above the hull mostly cancels these steps. A frozen 4f shell overstates the lanthanides' contraction. In our r²SCAN tests against measured cells, insulators' volumes were typically 2% too large with Pr or Nd and 1 to 2% too small with Dy to Tm, against 0.5% too large with Y, La or Lu.", "In our tests on five chlorides and bromides, the gap in r²SCAN with a U was up to 1.5 eV too narrow.", "r²SCAN+U+rVV10 can choose the wrong magnetic order, or give one to a crystal that really has none."], "caution": "Some of these results are doubtful; see the notes after them.", "values": {"formation_energy_eV_per_atom": -1.505, "energy_above_hull_meV_per_atom": 34, "band_gap_eV": 3.11, "gap_is_direct": true, "least_direct_gap_eV": 3.11, "density_g_per_cm3": 4.45, "volume_Å3_per_atom": 33.52, "magnetic_order_without_4f_moments": "antiferromagnetic", "kind_of_order_is_decided_in_this_method": false, "net_moment_without_4f_moments_μB_per_formula_unit": 0.0, "dimensions_of_bonding": 3, "is_polar": false, "nearest_neighbours_Å": {"Mn–Br": 2.7, "Tb–Br": 2.8, "In–Br": 3.23}, "neighbours": {"Tb": "6 Br at 2.80 Å [TbBr₆ octahedron, angles 82 to 98°]", "Mn": "6 Br at 2.70 Å [MnBr₆ octahedron, angles 86 to 98°]", "In": "6 Br at 3.23 Å [InBr₆ octahedron]", "Br": "1 Mn at 2.70 Å, 1 Tb at 2.80 Å and 1 In at 3.23 Å"}, "lowest_mixture_of_other_formulas": [{"formula": "MnInBr3", "space_group": "Pnma", "share_of_atoms": 0.556, "formation_energy_eV_per_atom": -1.054, "structure_is_from": "the Materials Project"}, {"formula": "TbBr3", "space_group": "Cmcm", "share_of_atoms": 0.444, "formation_energy_eV_per_atom": -2.144, "structure_is_by_analogy": true}], "energy_above_that_mixture_meV_per_atom": 34}, "structure": {"cell": {"a": 7.102, "c": 13.815}, "sites": [["Tb", "2c", "1/3", "2/3", 0.25], ["Mn", "2d", "2/3", "1/3", 0.25], ["In", "2b", 0, 0, 0], ["Br", "12i", 0.0112, 0.3774, 0.6346]], "relaxed_in": "r²SCAN+U+rVV10 (U = 1.7 eV on Mn)", "before_relaxation": {"source": "a calculated one from the Alexandria database", "space_group": "P-31c", "cell": {"a": 7.157, "c": 14.534}, "sites": [["Tb", "2c", "1/3", "2/3", 0.25], ["Mn", "2d", "2/3", "1/3", 0.25], ["In", "2b", 0, 0, 0], ["Br", "12i", 0.0126, 0.376, 0.6407]]}}, "notes_on_the_results": {"notes": ["The formation energy is relative to hcp Tb (taken without spin, though weak 5d moments would lower that metal by about 20 meV per atom in r²SCAN with 4f frozen), Mn's fitted energy, fcc In and solid Br₂.", "The magnetic order is undecided, since the lowest states are too close to rank with confidence. The spins lie 7.1 Å or more apart and hardly couple, so they would be paramagnetic at all but the lowest temperatures.", "The gap depends on the order: in r²SCAN+U+rVV10 and on the same k-points, another state, with a net moment of 5.0 μB per formula unit, has a gap that is 0.14 eV narrower.", "Occupations of the d shells' natural orbitals, out of 1 for each spin, with U = 1.7 eV on Mn: Mn, majority 1.00 × 5 and minority 0.10 × 2, 0.02 × 3.", "The band gap is direct, at Γ."]}, "run_times": {"relaxation_and_ground_state": ["The learned potential PET-OMat, first guess at the structure, which DFT may not use (18 atoms): 11 s on 4 vCPUs (AMD EPYC).", "Our DFT code, r²SCAN+U+rVV10 single point, 6 runs (spin-polarised): from 5 s (18 atoms, 32 k-points, light settings) to 13 s (36 atoms, 16 k-points, light settings) on 16 vCPUs (AMD EPYC), summing to 47 s.", "Our DFT code, r²SCAN+U+rVV10 single point, 3 runs (18 atoms, spin-polarised, light settings): from 8 s to 11 s (both of those: 12 k-points) on 4 vCPUs (AMD EPYC), summing to 29 s.", "Our DFT code, r²SCAN+U+rVV10 relaxation, 3 runs (18 atoms, spin-polarised): from 9 s (75 k-points, 2 steps) to 14 s (32 k-points, 7 steps) on 16 vCPUs (AMD EPYC), summing to 34 s.", "Our DFT code, r²SCAN+U+rVV10 single point with band energies, 2 runs (18 atoms, 75 k-points, spin-polarised): 15 s (bands at 16 k-points) and 17 s (bands at 28 k-points) on 16 vCPUs (AMD EPYC).", "Together these used 33 vCPU-minutes."]}}